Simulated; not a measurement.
{"formula": "Al2SiO5", "space_group": "Pm", "property": "orbital make-up of the electronic states", "method": {"name": "r²SCAN, with Löwdin's projections of the states", "program": "our DFT code", "known_error": "In our tests on 61 crystals, our DFT code and VASP agreed within 0.05 eV on a centre and 1 point on a share nine times in ten, but another choice of orbitals often changes a share by 10 to 60% of itself, and typically moves a centre by 0.1 eV, or by 0.3 for an early metal's d and 0.7 for a metal's p."}, "notes": ["Our DFT code projects the states on free atoms' orbitals, made orthogonal by Löwdin's method, and our own script averages over energy, so counts and shares are approximate.", "A shell's centre is the mean energy of the middle 80% of its filled states, over all its element's atoms, and its marks are the means around their 10% and 90% points. Its count includes its share of the bonds, so a formally empty shell has one too.", "What a shell has below the lowest energy that is counted, as in the 2s bands of N, O and F, is left out, so its count can be short.", "Energies are from the valence-band top, and states are counted down to −12 eV. A shell may have gaps between its marks, so its centre is a mean and needn't be a level. Weight in a distant band can pull a mark far out, and the centre too.", "The shares of the highest filled and the lowest empty state are means over any states that are degenerate with them. Those within 0.3 eV can differ, since a flatter band nearby can outweigh that state.", "The remaining notes are on the crystal's structure and ground state.", "The gap in r²SCAN is typically 20 to 30% too narrow, by our tests."], "caution": "Some of these results are doubtful; see the notes after them.", "structure": {"cell": {"a": 11.058, "b": 5.648, "c": 11.067, "beta": 92.8}, "sites": [["Al", "1a", 0, 0, 0], ["Al", "1a", 0.0051, 0, 0.4866], ["Al", "1a", 0.1774, 0, 0.3045], ["Al", "1a", 0.4906, 0, 0.9949], ["Al", "1a", 0.8206, 0, 0.8177], ["Al", "1b", 0.1989, 0.5, 0.793], ["Al", "1b", 0.5192, 0.5, 0.6207], ["Al", "1b", 0.677, 0.5, 0.3057], ["Al", "2c", 0.2494, 0.2522, 0.0542], ["Al", "2c", 0.2638, 0.2496, 0.5487], ["Al", "2c", 0.749, 0.2432, 0.0605], ["Al", "2c", 0.7689, 0.2519, 0.5613], ["Si", "1a", 0.3092, 0, 0.8061], ["Si", "1a", 0.5237, 0, 0.5016], ["Si", "1a", 0.7005, 0, 0.3151], ["Si", "1b", 0.009, 0.5, 0.1158], ["Si", "1b", 0.0154, 0.5, 0.608], ["Si", "1b", 0.2011, 0.5, 0.2987], ["Si", "1b", 0.4985, 0.5, 0.1124], ["Si", "1b", 0.7054, 0.5, 0.8084], ["O", "1a", 0.0267, 0, 0.3341], ["O", "1a", 0.1583, 0, 0.5456], ["O", "1a", 0.2398, 0, 0.1608], ["O", "1a", 0.244, 0, 0.9386], ["O", "1a", 0.3816, 0, 0.5331], ["O", "1a", 0.451, 0, 0.8413], ["O", "1a", 0.5598, 0, 0.3586], ["O", "1a", 0.6385, 0, 0.047], ["O", "1a", 0.774, 0, 0.6659], ["O", "1a", 0.7768, 0, 0.4455], ["O", "1a", 0.8579, 0, 0.0645], ["O", "1a", 0.9723, 0, 0.8484], ["O", "1b", 0.0456, 0.5, 0.7503], ["O", "1b", 0.0559, 0.5, 0.2591], ["O", "1b", 0.1497, 0.5, 0.5503], ["O", "1b", 0.2426, 0.5, 0.9449], ["O", "1b", 0.2614, 0.5, 0.1676], ["O", "1b", 0.3715, 0.5, 0.5597], ["O", "1b", 0.5242, 0.5, 0.2565], ["O", "1b", 0.5631, 0.5, 0.7737], ["O", "1b", 0.636, 0.5, 0.0555], ["O", "1b", 0.7433, 0.5, 0.4515], ["O", "1b", 0.7708, 0.5, 0.6762], ["O", "1b", 0.8628, 0.5, 0.0874], ["O", "2c", 0.0703, 0.2656, 0.056], ["O", "2c", 0.2437, 0.2642, 0.3722], ["O", "2c", 0.2674, 0.2377, 0.7291], ["O", "2c", 0.4266, 0.2613, 0.0599], ["O", "2c", 0.5872, 0.2377, 0.5604], ["O", "2c", 0.7315, 0.2353, 0.2391], ["O", "2c", 0.7533, 0.2647, 0.8839], ["O", "2c", 0.942, 0.265, 0.5545]], "relaxed_in": "r²SCAN", "starting_structure": "a calculated one from the Alexandria database"}, "values": {"filled_shells": {"Al 3p": {"electrons_per_atom": 0.7, "centre_eV": -4.58, "lower_mark_eV": -7.0, "upper_mark_eV": -2.2}, "Si 3p": {"electrons_per_atom": 0.9, "centre_eV": -5.52, "lower_mark_eV": -7.2, "upper_mark_eV": -3.0}, "O 2p": {"electrons_per_atom": 5.2, "centre_eV": -3.62, "lower_mark_eV": -6.9, "upper_mark_eV": -1.2}}, "shares_within_0.3_eV_of_the_valence_band_top_percent": {"O 2p": 93, "Al 3p": 4, "the rest": 2}, "shares_within_0.3_eV_of_the_conduction_band_bottom_percent": {"Al 3p": 7, "O 2p": 3, "Si 3p": 2, "the rest": 88}, "shares_of_the_highest_filled_state_percent": {"O 2p": 94, "Al 3p": 4, "the rest": 2}, "shares_of_the_lowest_empty_state_percent": {"Al 3p": 2, "O 2p": 2, "Si 3p": 1, "the rest": 96}}, "ground_state": {"method": "r²SCAN", "program": "our DFT code", "energy_above_hull_meV_per_atom": 57, "magnetic_order": "none"}, "notes_on_the_results": {"notes": ["The rest of the states lies in shells that aren't named, such as most elements' outer s, or in no orbital, as between the atoms. At the conduction-band bottom it is so large that the named shells are a poor description.", "The remaining notes are on the crystal's structure and ground state.", "The crystal lies 57 meV per atom above another structure of this formula, a measured one (COD 9001836) in space group P-1."]}, "run_times": {"this_property": ["Our DFT code, r²SCAN single point with density of states (64 atoms, 45 k-points, 250-point k-mesh for the density of states): 5.4 min on 16 vCPUs (AMD EPYC)."]}}